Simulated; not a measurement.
{"material": "amorphous Si₉Se₉₁", "nominal_atomic_percent": {"Se": 91.0, "Si": 9.0}, "how_its_cells_were_made": "A learned potential (a NEP) cooled 6 melts of about 100 atoms (starting temperature 1200 K) at 0.7 K/ps, under 0.3 GPa, and another, PET-MAD, annealed them. VASP, in r²SCAN+rVV10 without spin, then relaxed each glass's atoms and volume at 0 K. The melts were cooled under a load, which was chosen to bring six trial glasses near their measured densities. So fast a quench leaves more disorder than a real glass has, and the composition may really crystallise or unmix.", "cell": "Number 6 of 6. One cell's values scatter about the glass's.", "atoms_in_the_cell": {"Se": 91, "Si": 9}, "structure": {"method": "A learned potential's quench, last relaxed in r²SCAN+rVV10 by our DFT code.", "cubic_cell_side_angstrom": 14.54, "positions_angstrom": {"Se": [[0.45, 3.62, 2.57], [12.85, 8.24, 12.98], [13.67, 9.39, 8.55], [11.93, 4.72, 0.51], [10.34, 8.23, 3.44], [12.13, 2.46, 10.52], [3.0, 2.51, 3.05], [2.24, 4.23, 6.03], [4.2, 7.38, 10.97], [8.82, 13.93, 14.06], [5.42, 5.19, 8.08], [3.5, 13.64, 4.94], [12.91, 4.9, 2.66], [2.29, 7.5, 7.59], [5.34, 0.6, 0.37], [4.83, 13.79, 10.2], [11.38, 2.14, 3.17], [4.0, 5.04, 11.28], [7.36, 1.28, 11.74], [8.33, 3.74, 2.74], [6.27, 8.62, 8.16], [1.96, 9.03, 1.65], [13.62, 10.34, 3.49], [3.52, 10.98, 12.18], [5.11, 1.4, 12.76], [7.84, 4.72, 10.5], [12.85, 6.96, 5.83], [12.61, 7.67, 9.7], [1.7, 13.56, 2.13], [5.93, 8.65, 14.35], [11.58, 4.54, 11.54], [3.16, 4.91, 0.16], [8.59, 13.13, 10.16], [7.33, 11.98, 3.69], [2.12, 0.76, 8.07], [6.75, 7.03, 13.02], [12.47, 4.67, 5.56], [8.93, 14.54, 6.86], [11.96, 13.05, 1.49], [8.72, 2.73, 0.61], [10.38, 7.52, 8.94], [12.07, 1.7, 7.04], [0.19, 0.33, 0.9], [10.51, 11.15, 1.39], [2.01, 8.07, 3.78], [3.15, 2.54, 9.3], [1.48, 1.64, 13.96], [0.85, 0.73, 11.88], [5.34, 13.19, 7.98], [7.2, 4.77, 6.58], [5.25, 2.02, 6.29], [2.11, 4.6, 12.54], [6.01, 3.64, 2.72], [9.36, 4.25, 12.22], [7.68, 8.85, 1.44], [9.92, 0.22, 3.28], [8.61, 11.32, 5.56], [12.85, 7.95, 0.82], [13.17, 13.05, 8.73], [9.72, 11.13, 9.39], [2.54, 10.31, 4.62], [14.0, 11.27, 9.97], [10.9, 11.69, 5.11], [0.39, 9.3, 12.79], [13.89, 13.59, 5.07], [14.48, 2.45, 10.56], [6.13, 10.05, 10.05], [2.25, 8.1, 9.85], [8.22, 0.85, 4.76], [1.16, 5.4, 7.77], [5.47, 5.86, 2.17], [5.49, 12.79, 0.22], [10.72, 7.93, 5.76], [2.85, 12.6, 10.6], [3.3, 12.04, 14.26], [11.61, 12.64, 12.31], [3.36, 10.33, 6.74], [1.38, 5.55, 1.46], [12.01, 1.46, 13.89], [9.06, 7.72, 10.92], [0.25, 1.21, 4.85], [0.3, 12.76, 7.0], [8.34, 10.62, 12.84], [7.06, 2.51, 9.84], [5.75, 10.04, 6.42], [6.45, 9.85, 3.16], [9.82, 1.86, 7.89], [7.3, 6.73, 5.29], [14.44, 11.15, 14.22], [12.69, 3.79, 7.83], [5.18, 6.85, 4.28]], "Si": [[3.95, 3.52, 7.39], [2.18, 0.59, 3.76], [11.1, 13.93, 14.11], [11.32, 10.29, 3.34], [14.27, 9.64, 1.42], [10.98, 2.7, 0.98], [4.0, 0.18, 6.89], [9.32, 12.58, 12.26], [8.31, 9.87, 10.69]]}}, "density": {"method": "The volume that VASP's r²SCAN+rVV10 gave after the learned potential's quench.", "known_error": "It was about 4% under the measured density in 32 chalcogenide glasses and films.", "g_per_cm3": 4.02}, "thermal_conductivity": {"method": "Calculated by the harmonic theory of Allen and Feldman, in r²SCAN+rVV10 without spin, by our plane-wave PAW DFT code. That relaxed the cell's atoms again at its volume, to 0.003 eV/Å, and found its force constants by perturbation theory, at 300 eV and Γ. They were interpolated to 4×4×4 wavevectors. The long-ranged forces of the Born charges are left out in this cell, where the filled and empty levels at that k-point, which may be a defect's, lie within 0.5 eV, and the levels there are smeared by 0.05 eV. A mode's diffusivity sums its couplings to the others by the heat flux, and we gave that sum's delta function a Gaussian's standard deviation of 0.36 meV, which is four spacings of the lower half of the modes. The modes have Bose–Einstein statistics, and the structure is frozen at every temperature. Anharmonicity, the long free paths of sound waves, any electrons' heat and a film's interfaces are left out.", "known_error": "It usually reads low, and it failed its check on changes. For about 35 chalcogenide glasses and films at room temperature, it gave a median of about 0.75 of the measured value, and 0.6 to 1.15 for eight in ten. Most bulk selenides read about 0.7, as did Ge₂Sb₂Te₅, the best-measured film, while one laboratory's films and two Te-rich glasses mostly read high. It followed the changes among bulk Ge–Ga–Se glasses, but among like tellurides it did worse than assuming none. Other temperatures are unchecked, and many such glasses soften or crystallise below 600 K.", "at_300_k_w_per_m_k": 0.137, "along_x_y_and_z_at_300_k_w_per_m_k": [0.117, 0.129, 0.166], "by_temperature_w_per_m_k": {"100 K": 0.128, "150 K": 0.133, "200 K": 0.135, "250 K": 0.137, "300 K": 0.137, "400 K": 0.138, "500 K": 0.138, "600 K": 0.138}}, "run_times": ["r²SCAN+rVV10 relaxation, perturbation theory and Allen–Feldman sums in our DFT code (100 atoms): 996 s on 16 vCPUs (AMD EPYC)."]}